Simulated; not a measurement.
{"formula": "Mn2RhN", "space_group": "R-3m", "property": "orbital make-up of the electronic states", "method": {"name": "r²SCAN, with Löwdin's projections of the states", "program": "our DFT code", "known_error": "In our tests on 61 crystals, our DFT code and VASP agreed within 0.05 eV on a centre and 1 point on a share nine times in ten, but another choice of orbitals often changes a share by 10 to 60% of itself, and typically moves a centre by 0.1 eV, or by 0.3 for an early metal's d and 0.7 for a metal's p."}, "notes": ["Our DFT code projects the states on free atoms' orbitals, made orthogonal by Löwdin's method, and our own script averages over energy, so counts and shares are approximate.", "A shell's centre is the mean energy of the middle 80% of its filled states, over all its element's atoms, and its marks are the means around their 10% and 90% points. Its count includes its share of the bonds, so a formally empty shell has one too.", "What a shell has below the lowest energy that is counted, as in the 2s bands of N, O and F, is left out, so its count can be short.", "Energies are from the Fermi level, and states are counted down to −12 eV. A shell may have gaps between its marks, so its centre is a mean and needn't be a level. Weight in a distant band can pull a mark far out, and the centre too.", "Densities of states are of both spins, and are converged to about 5%, except beside narrow peaks and in dips. Those at the Fermi level are averaged over about 0.1 eV, so beside a steep edge they take in its tail.", "The rest of the states lies in shells that aren't named, such as most elements' outer s, or in no orbital, as between the atoms. Most metals' empty p shells aren't projected on, so their neighbours' counts and shares take in part of that weight.", "The remaining notes are on the crystal's structure and ground state.", "r²SCAN can give a metal moments that are too large, or that the real one lacks, and can choose the wrong order.", "r²SCAN's large moments on Mn made several metals' volumes over 5% too large in our tests."], "caution": "The crystal's structure or ground state is in some doubt; see the notes after the results.", "structure": {"cell": {"a": 2.858, "c": 19.654}, "sites": [["Mn", "6c", 0, 0, 0.2278], ["Rh", "3a", 0, 0, 0], ["N", "3b", 0, 0, 0.5]], "relaxed_in": "r²SCAN", "starting_structure": "a calculated one from the Alexandria database"}, "values": {"filled_shells": {"Mn 3d": {"electrons_per_atom": 5.4, "centre_eV": -3.44, "lower_mark_eV": -6.1, "upper_mark_eV": -1.3}, "Rh 4d": {"electrons_per_atom": 8.4, "centre_eV": -2.69, "lower_mark_eV": -4.5, "upper_mark_eV": -0.8}, "N 2p": {"electrons_per_atom": 4.4, "centre_eV": -5.54, "lower_mark_eV": -7.6, "upper_mark_eV": -1.8}}, "states_at_the_fermi_level_per_eV_per_atom": 0.51, "mean_states_per_eV_per_atom_in_ranges_from_the_fermi_level": {"−1.5 to 0 eV": 0.61, "−0.3 to 0 eV": 0.45, "0 to 0.3 eV": 0.58, "0 to 1.5 eV": 0.57}, "shares_at_the_fermi_level_percent": {"Rh 4d": 43, "Mn 3d": 39, "N 2p": 8, "the rest": 10}, "states_at_the_fermi_level_per_eV_per_atom_of_its_element": {"Mn 3d": 0.39, "Rh 4d": 0.87, "N 2p": 0.16}}, "ground_state": {"method": "r²SCAN", "program": "our DFT code", "energy_above_hull_meV_per_atom": 44, "magnetic_order": "antiferromagnetic"}, "notes_on_the_results": {"notes": ["Within 1.5 eV of the Fermi level the density of states, per eV and atom and averaged over about 0.1 eV, is highest (0.97) at the lower end of that range. Within 1.5 eV of the Fermi level it is lowest (0.43) at −0.20 eV.", "The remaining notes are on the crystal's structure and ground state.", "In its magnetic order, a distortion strains the crystal by up to 1.5% and shifts atoms by up to 0.03 Å, which is averaged out in the structure that is given."]}, "run_times": {"this_property": ["Our DFT code, r²SCAN single point with density of states (8 atoms, 576 k-points, 3,220-point k-mesh for the density of states, spin-polarised): 31 s on 16 vCPUs (AMD EPYC)."]}}